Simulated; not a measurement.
{"subject": "A step of wet etching: the Si–O bond of Si(OH)₃–OC(O)CH₃, attacked in water by water, helped by H₃PO₄, with 3 further water molecules", "context": "The cluster is a free molecule that stands for one site of deposited SiO₂, with no lattice to hold it. The etchant is met in hot phosphoric acid. Clusters and etchants are crossed systematically, so this needn't be a workable etch, and one step's rate isn't a film's etch rate.", "cluster_smiles": "CC(=O)[O:2][Si:1](O)(O)O", "etchant_smiles": "[OH2:3].OP(O)(O)=O", "numbered_atoms": "1 is the centre, 2 leaves it, and 3 or an atom like it attacks. Protons on N, O, S and halogens are free to move, so the names are of the starting forms.", "total_charge": 0, "method": {"search": "A learned potential (OrbMol-v2), with a correction for the solvent that we fitted to DFT, searched at random for the complexes, intermediates and saddles, with protons passing directly or by way of the other molecules. It kept only paths on which the named etchant breaks the named bond, though a water may bind the centre too, and which leave the cluster's other bonds whole. So an attack by another of the molecules, on another bond or on a capping group may be faster. Most of that search ran on a quicker network that we taught to copy the potential, which then refined the lowest. All structures are closed shells, so no path by way of radicals, or of the solid's own electrons and holes, was searched.", "structures_and_vibrations": "B3LYP-D4 in PySCF, in a C-PCM continuum of water with SMD's radii (but at least 2 Å for metals), then converged the lowest candidates, followed each saddle downhill to both its ends by relaxations in short steps, and gave the vibrations, by differences of its forces. Its basis is def2-SVP on H to F, and def2-TZVP on heavier atoms without the main groups' f functions, with diffuse functions on N, chalcogens and halogens. Every structure, vibration and energy here is from DFT or beyond. ", "energies": "Final energies are single points by PySCF, in the def2-TZVPD basis with density fitting, in SMD's continuum of water at 25 °C, with SMD18's radii for Br and I and at least 2 Å for each metal. Elements past Kr have def2's scalar-relativistic core potentials, and there is no other relativity, no spin–orbit coupling and no counterpoise correction. The second continuum is C-PCM, with 1.2 times the van der Waals radii (1.32 Å for H, and at least 2.4 Å for metals) and no surface tensions. The values in a vacuum are on the same structures. There most ions with two or more negative charges don't bind their last electrons, which only the basis holds in. CCSD(T) is a composite estimate of its basis limit in a vacuum, with ωB97M-V's solvation energy added: Hartree–Fock in quadruple zeta, MP2's correlation extrapolated from triple and quadruple zeta (both by PySCF), and Psi4's DLPNO-CCSD(T) less its local MP2 in triple zeta, with its normal cut-offs, but for a tight one on pairs and looser ones on triples. The bases are jun-cc-pV(n+d)Z for H, B to F and Al to Cl, cc-pwCVnZ for the d block, and aug-cc-pwCVnZ less its highest diffuse shell for the heavier p block, with core potentials from Cu on. The d block's outer cores and the heavier p block's d shells are correlated, and other cores are frozen. On 14 small reactions of ours, the local approximation was 0.014 eV (0.6% of their mean size) from canonical CCSD(T) on average, and at most 0.04 eV (3%), and bound every complex a little too weakly.", "charges_and_bond_orders": "Charges, Wiberg's bond orders (both in intrinsic atomic orbitals) and frontier levels are ωB97M-V's in SMD. Atoms are numbered by their lines in that point's own structure, and angles are in degrees.", "free_energies": "A free energy adds to each method's energy the zero-point and thermal terms of a rigid rotor and harmonic oscillator, with Grimme's free-rotor entropy for soft modes, at 1 mol/L. Each state is the lowest arrangement that was found for it, with no symmetry number or entropy of conformers, so values are for one bond. Changes of conformer and of hydrogen bonds, the moves of protons away from an intermediate's centre or within the reactants' and products' complexes, and a metal's uptake of water are all taken to be fast.", "barriers_and_rates": "The barrier is the largest rise in free energy along the path, from the separate reactants, their complex, or any intermediate that is reached before that rise's top. B3LYP-D4, with estimated thermal terms, judges which minima off the path are so reached. But where such a minimum seemed deep enough to raise the barrier, and its way in lay within about 30 kJ/mol of that top, ωB97M-V at 25 °C settles it for all methods. Every method's barrier is along the path that is lowest by ωB97M-V, which needn't be its own lowest. Rates are Eyring's, with no tunnelling or recrossing. The continuum is that of pure water at 25 °C at every temperature, which is a rough stand-in for a hot or concentrated bath, and its own entropy is counted in the energy. Bringing molecules together costs a gas's entropy here, so a barrier from the separate reactants probably grows too fast with temperature, by roughly 15 kJ/mol in 100 K, and these rates give no reliable activation energy."}, "known_errors": "These calculations missed their check against measurements, in every method. On 31 measured rates of molecules in water, ωB97M-V's barriers are 13 kJ/mol (17%) off on average, which is over a hundredfold in rate. It orders 49 of 53 clearly different pairs of molecules' rates rightly, but its differences are about as far off as the measured ones are large. Against 19 etch rates of Si, Ge and their compounds, each taken as one site's barrier, it's 27 kJ/mol (30%) off, and orders only 16 of 21 clear pairs rightly, so it doesn't predict selectivities. Its 22 activation energies are 30 kJ/mol (51%) too low on average. No molecule tested an oxidation, fluoride's attack on Si, or any bond of Si or Ge but Si–O, and nothing tested HfO₂, ZrO₂, a low-k film or any III–V compound but AlN. For Si–O bonds, ωB97M-V's barriers are 13 kJ/mol (19%) too high on average for four methylsiloxanes with H₃O⁺ and OH⁻, but 30 (30%) too low against six etch rates of silica. Water's own path also runs in such a bath, so a barrier above water's doesn't mean that this etchant slows the step. In our own tests, three new searches in place of the one, with an earlier and less thorough way of following them up, moved 102 barriers by 4 kJ/mol (6%) on average, 13 of them by over 10, and by at most 26. Converging and vibrating the structures again in a triple-zeta basis on every atom moved 21 smaller cases' barriers by 1.2 kJ/mol (1.4%) on average, and by at most 4. The forces leave out the grid's response. Adding it, on a finer grid, moved 34 structures' free energies by 0.3 kJ/mol on average (0.4% of a typical barrier), and by at most 3.", "separate_reactants": {"about": "The zero of every level is the cluster alone at 1 mol/L, and the etchant together with its waters at 1 mol/L, each in the continuum.", "cluster": {"centre": "Si5", "centre's_charge": 1.97, "centre's_neighbours": [{"atoms": "Si5–O4", "group": "O(C), which leaves", "length_ang": 1.675, "bond_order": 0.62, "charge": -0.71, "hydrogen_bonds_accepted": 0}, {"atoms": "Si5–O6", "group": "OH", "length_ang": 1.623, "bond_order": 0.77, "charge": -0.91, "hydrogen_bonds_accepted": 0, "angle_from_the_leaving_atom": 105}, {"atoms": "Si5–O7", "group": "OH", "length_ang": 1.622, "bond_order": 0.77, "charge": -0.91, "hydrogen_bonds_accepted": 0, "angle_from_the_leaving_atom": 107}, {"atoms": "Si5–O8", "group": "OH", "length_ang": 1.627, "bond_order": 0.77, "charge": -0.91, "hydrogen_bonds_accepted": 0, "angle_from_the_leaving_atom": 111}], "highest_filled_eV": -10.875, "lowest_empty_eV": 0.649}, "etchant_with_its_waters": {"molecules": "H₃PO₄ + 4 H₂O", "highest_filled_eV": -11.133}}, "mechanism": "associative: the centre takes a new group, and the bond breaks afterwards", "lowest_path_found": [{"point": "the reactants' complex", "molecules": "SiC₂H₆O₅ + H₃PO₄ + 4 H₂O", "free_energy_at_25_C_kJ_per_mol": {"ωB97M-V": 10.7, "PBE0-D3(BJ)": 5.0, "r²SCAN-D4": 3.9, "LC-ωPBE-D3(BJ)": 10.5, "ωB97M-V in C-PCM": 20.3}, "energy_without_thermal_terms_by_ωB97M-V_kJ_per_mol": -56.2, "centre": "Si5", "centre's_charge": 1.95, "centre's_neighbours": [{"atoms": "Si5–O4", "group": "O(C), which leaves", "length_ang": 1.698, "bond_order": 0.58, "charge": -0.69, "hydrogen_bonds_accepted": 1}, {"atoms": "Si5–O6", "group": "OH", "length_ang": 1.625, "bond_order": 0.77, "charge": -0.91, "hydrogen_bonds_accepted": 0, "angle_from_the_leaving_atom": 111}, {"atoms": "Si5–O7", "group": "OH", "length_ang": 1.612, "bond_order": 0.8, "charge": -0.93, "hydrogen_bonds_accepted": 0, "angle_from_the_leaving_atom": 105}, {"atoms": "Si5–O8", "group": "OH", "length_ang": 1.621, "bond_order": 0.79, "charge": -0.93, "hydrogen_bonds_accepted": 0, "angle_from_the_leaving_atom": 108}]}, {"point": "held point 1", "what": "No clearly lower saddle was found for this part, in which Si5–O9 forms. So B3LYP-D4 held that bond at a series of lengths, and relaxed each structure from its neighbour, starting from an arrangement that the learned potential had searched for. This is that scan's highest point.", "scan's_lengths_ang": [2.05, 2.21, 2.38, 2.53], "scan's_B3LYP-D4_energies_above_a_minimum_with_the_bond_whole_kJ_per_mol": [5.7, 6.2, 5.1, 2.8], "free_energy_at_25_C_kJ_per_mol": {"ωB97M-V": 39.6, "PBE0-D3(BJ)": 33.8, "r²SCAN-D4": 29.8, "LC-ωPBE-D3(BJ)": 41.3, "ωB97M-V in C-PCM": 35.2}, "energy_without_thermal_terms_by_ωB97M-V_kJ_per_mol": -35.9, "note": "By ωB97M-V, with the thermal terms, it lies under a neighbouring minimum, and so is no barrier from that side.", "centre": "Si5", "centre's_charge": 1.9, "centre's_neighbours": [{"atoms": "Si5–O4", "group": "O(C), which leaves", "length_ang": 1.746, "bond_order": 0.54, "charge": -0.65, "hydrogen_bonds_accepted": 0}, {"atoms": "Si5–O6", "group": "OH", "length_ang": 1.639, "bond_order": 0.75, "charge": -0.89, "hydrogen_bonds_accepted": 1, "angle_from_the_leaving_atom": 95}, {"atoms": "Si5–O7", "group": "OH", "length_ang": 1.638, "bond_order": 0.76, "charge": -0.91, "hydrogen_bonds_accepted": 0, "angle_from_the_leaving_atom": 94}, {"atoms": "Si5–O8", "group": "OH", "length_ang": 1.65, "bond_order": 0.72, "charge": -0.9, "hydrogen_bonds_accepted": 1, "angle_from_the_leaving_atom": 100}, {"atoms": "Si5–O9", "group": "OH₂", "length_ang": 2.21, "bond_order": 0.25, "charge": -0.72, "hydrogen_bonds_accepted": 0, "angle_from_the_leaving_atom": 178}]}, {"point": "intermediate 1", "what": "an adduct", "molecules": "SiC₂H₈O₆ + H₂PO₄⁻ + H₃O⁺ + 2 H₂O", "free_energy_at_25_C_kJ_per_mol": {"ωB97M-V": 44.4, "PBE0-D3(BJ)": 34.2, "r²SCAN-D4": 29.6, "LC-ωPBE-D3(BJ)": 40.4, "ωB97M-V in C-PCM": 49.7}, "energy_without_thermal_terms_by_ωB97M-V_kJ_per_mol": -36.2, "centre": "Si5", "centre's_charge": 1.88, "centre's_neighbours": [{"atoms": "Si5–O4", "group": "O(C), which leaves", "length_ang": 1.814, "bond_order": 0.49, "charge": -0.64, "hydrogen_bonds_accepted": 0}, {"atoms": "Si5–O6", "group": "OH", "length_ang": 1.659, "bond_order": 0.7, "charge": -0.89, "hydrogen_bonds_accepted": 1, "angle_from_the_leaving_atom": 90}, {"atoms": "Si5–O7", "group": "OH", "length_ang": 1.652, "bond_order": 0.74, "charge": -0.91, "hydrogen_bonds_accepted": 0, "angle_from_the_leaving_atom": 91}, {"atoms": "Si5–O8", "group": "OH", "length_ang": 1.661, "bond_order": 0.7, "charge": -0.89, "hydrogen_bonds_accepted": 1, "angle_from_the_leaving_atom": 95}, {"atoms": "Si5–O9", "group": "OH₂", "length_ang": 1.901, "bond_order": 0.4, "charge": -0.7, "hydrogen_bonds_accepted": 0, "angle_from_the_leaving_atom": 176}]}, {"point": "saddle 1", "what": "Between the two ends of its descents, H24 moves from O9 to O14.", "unstable_mode_per_cm": "589i", "that_mode_mostly_changes": ["O9–H24", "O14–H24"], "free_energy_at_25_C_kJ_per_mol": {"ωB97M-V": 38.5, "PBE0-D3(BJ)": 24.2, "r²SCAN-D4": 19.4, "LC-ωPBE-D3(BJ)": 30.5, "ωB97M-V in C-PCM": 40.3}, "energy_without_thermal_terms_by_ωB97M-V_kJ_per_mol": -21.9, "note": "By ωB97M-V, with the thermal terms, it lies under a neighbouring minimum, and so is no barrier from that side.", "centre": "Si5", "centre's_charge": 1.88, "centre's_neighbours": [{"atoms": "Si5–O4", "group": "O(C), which leaves", "length_ang": 1.876, "bond_order": 0.45, "charge": -0.64, "hydrogen_bonds_accepted": 0}, {"atoms": "Si5–O6", "group": "OH", "length_ang": 1.682, "bond_order": 0.66, "charge": -0.88, "hydrogen_bonds_accepted": 1, "angle_from_the_leaving_atom": 89}, {"atoms": "Si5–O7", "group": "OH", "length_ang": 1.657, "bond_order": 0.74, "charge": -0.91, "hydrogen_bonds_accepted": 0, "angle_from_the_leaving_atom": 88}, {"atoms": "Si5–O8", "group": "OH", "length_ang": 1.668, "bond_order": 0.69, "charge": -0.88, "hydrogen_bonds_accepted": 1, "angle_from_the_leaving_atom": 93}, {"atoms": "Si5–O9", "group": "OH", "length_ang": 1.787, "bond_order": 0.49, "charge": -0.78, "hydrogen_bonds_accepted": 1, "angle_from_the_leaving_atom": 175}], "other_changing_bonds": [{"atoms": "O9–H24", "length_ang": 1.208, "bond_order": 0.41}, {"atoms": "O14–H24", "length_ang": 1.197, "bond_order": 0.43}], "other_imaginary_modes_counted_as_real_per_cm": ["26i"]}, {"point": "intermediate 2", "what": "an adduct", "molecules": "SiC₂H₇O₆⁻ + H₃PO₄ + H₃O⁺ + 2 H₂O", "free_energy_at_25_C_kJ_per_mol": {"ωB97M-V": 39.8, "PBE0-D3(BJ)": 27.0, "r²SCAN-D4": 23.3, "LC-ωPBE-D3(BJ)": 33.1, "ωB97M-V in C-PCM": 39.0}, "energy_without_thermal_terms_by_ωB97M-V_kJ_per_mol": -27.6, "centre": "Si5", "centre's_charge": 1.88, "centre's_neighbours": [{"atoms": "Si5–O4", "group": "O(C), which leaves", "length_ang": 1.895, "bond_order": 0.43, "charge": -0.63, "hydrogen_bonds_accepted": 0}, {"atoms": "Si5–O6", "group": "OH", "length_ang": 1.69, "bond_order": 0.65, "charge": -0.87, "hydrogen_bonds_accepted": 1, "angle_from_the_leaving_atom": 85}, {"atoms": "Si5–O7", "group": "OH", "length_ang": 1.662, "bond_order": 0.73, "charge": -0.91, "hydrogen_bonds_accepted": 0, "angle_from_the_leaving_atom": 87}, {"atoms": "Si5–O8", "group": "OH", "length_ang": 1.675, "bond_order": 0.68, "charge": -0.88, "hydrogen_bonds_accepted": 1, "angle_from_the_leaving_atom": 92}, {"atoms": "Si5–O9", "group": "OH", "length_ang": 1.749, "bond_order": 0.56, "charge": -0.87, "hydrogen_bonds_accepted": 1, "angle_from_the_leaving_atom": 174}]}, {"point": "saddle 2", "what": "Between the two ends of its descents, Si5–O4 breaks.", "unstable_mode_per_cm": "158i", "that_mode_mostly_changes": ["O4–Si5"], "free_energy_at_25_C_kJ_per_mol": {"ωB97M-V": 51.7, "PBE0-D3(BJ)": 39.6, "r²SCAN-D4": 35.7, "LC-ωPBE-D3(BJ)": 47.6, "ωB97M-V in C-PCM": 51.4}, "energy_without_thermal_terms_by_ωB97M-V_kJ_per_mol": -16.0, "centre": "Si5", "centre's_charge": 1.9, "centre's_neighbours": [{"atoms": "Si5–O4", "group": "O(C), which leaves", "length_ang": 2.285, "bond_order": 0.23, "charge": -0.64, "hydrogen_bonds_accepted": 0}, {"atoms": "Si5–O6", "group": "OH", "length_ang": 1.641, "bond_order": 0.77, "charge": -0.9, "hydrogen_bonds_accepted": 0, "angle_from_the_leaving_atom": 80}, {"atoms": "Si5–O7", "group": "OH", "length_ang": 1.647, "bond_order": 0.73, "charge": -0.89, "hydrogen_bonds_accepted": 1, "angle_from_the_leaving_atom": 85}, {"atoms": "Si5–O8", "group": "OH", "length_ang": 1.668, "bond_order": 0.67, "charge": -0.87, "hydrogen_bonds_accepted": 1, "angle_from_the_leaving_atom": 80}, {"atoms": "Si5–O9", "group": "OH", "length_ang": 1.696, "bond_order": 0.63, "charge": -0.87, "hydrogen_bonds_accepted": 1, "angle_from_the_leaving_atom": 175}]}, {"point": "the products' complex", "molecules": "SiH₄O₄ + H₃PO₄ + C₂H₄O₂ + 3 H₂O", "free_energy_at_25_C_kJ_per_mol": {"ωB97M-V": -3.6, "PBE0-D3(BJ)": -13.9, "r²SCAN-D4": -15.4, "LC-ωPBE-D3(BJ)": -6.5, "ωB97M-V in C-PCM": -1.3}, "energy_without_thermal_terms_by_ωB97M-V_kJ_per_mol": -66.3, "centre": "Si5", "centre's_charge": 1.96, "centre's_neighbours": [{"atoms": "Si5–O4", "group": "O(C), which leaves", "length_ang": 3.534, "bond_order": 0, "charge": -0.59, "hydrogen_bonds_accepted": 2}, {"atoms": "Si5–O6", "group": "OH", "length_ang": 1.626, "bond_order": 0.77, "charge": -0.93, "hydrogen_bonds_accepted": 0}, {"atoms": "Si5–O7", "group": "OH", "length_ang": 1.628, "bond_order": 0.77, "charge": -0.93, "hydrogen_bonds_accepted": 0}, {"atoms": "Si5–O8", "group": "OH", "length_ang": 1.631, "bond_order": 0.76, "charge": -0.91, "hydrogen_bonds_accepted": 0}, {"atoms": "Si5–O16", "group": "OH", "length_ang": 1.658, "bond_order": 0.69, "charge": -0.87, "hydrogen_bonds_accepted": 1}]}], "barrier": {"at_25_C_kJ_per_mol": {"ωB97M-V": 51.7, "PBE0-D3(BJ)": 39.6, "r²SCAN-D4": 35.7, "LC-ωPBE-D3(BJ)": 47.6, "ωB97M-V in C-PCM": 51.4}, "range_over_the_methods_kJ_per_mol": 16.0, "that_range_as_percent_of_ωB97M-V's_barrier": 31, "by_ωB97M-V_it_runs": "from the separate reactants to saddle 2", "its_parts_by_ωB97M-V_kJ_per_mol": {"energy_in_a_vacuum": -73.5, "the_continuum": 57.6, "zero_point_energy": 8.5, "thermal_enthalpy": -4.9, "minus_T_times_entropy": 64.0}, "the_same_rise_by_the_structures'_B3LYP-D4_kJ_per_mol": 39.3}, "rates": [{"celsius": 25, "barrier_by_ωB97M-V_kJ_per_mol": 51.7, "log10_of_the_rate_per_second_with_1_mol_per_L_of_etchant": {"ωB97M-V": 3.7, "PBE0-D3(BJ)": 5.9, "r²SCAN-D4": 6.5, "LC-ωPBE-D3(BJ)": 4.5, "ωB97M-V in C-PCM": 3.8}, "log10_of_the_dilute_rate_constant_from_the_separate_reactants_by_ωB97M-V_L_per_mol_s": 3.7}, {"celsius": 80, "barrier_by_ωB97M-V_kJ_per_mol": 64.3, "log10_of_the_rate_per_second_with_1_mol_per_L_of_etchant": {"ωB97M-V": 3.4, "PBE0-D3(BJ)": 5.2, "r²SCAN-D4": 5.7, "LC-ωPBE-D3(BJ)": 4.0, "ωB97M-V in C-PCM": 3.4}}, {"celsius": 160, "barrier_by_ωB97M-V_kJ_per_mol": 82.8, "log10_of_the_rate_per_second_with_1_mol_per_L_of_etchant": {"ωB97M-V": 3.0, "PBE0-D3(BJ)": 4.4, "r²SCAN-D4": 4.9, "LC-ωPBE-D3(BJ)": 3.5, "ωB97M-V in C-PCM": 3.0}}], "net_reaction": {"about": "That bond's reaction with the neutral reagent, between separate molecules in the continuum with no explicit water, each at 1 mol/L but for water, which is pure. Against eight measured equilibria, ωB97M-V's net reactions are 28 kJ/mol (109%) too favourable for the four in which HF replaces a borate's OH, and 6 (47%) off on average for the rest.", "smiles": "CC(=O)O[Si](O)(O)O + O >> CC(=O)O + O[Si](O)(O)O", "free_energy_at_25_C_kJ_per_mol": {"ωB97M-V": -23.3, "PBE0-D3(BJ)": -24.9, "r²SCAN-D4": -24.7, "LC-ωPBE-D3(BJ)": -24.1, "CCSD(T)": -22.6, "ωB97M-V in C-PCM": -23.3}, "energy_without_thermal_terms_by_ωB97M-V_kJ_per_mol": -10.1}, "starts_in_the_search": 8771, "series": ["Si(OH)₃ bound to a precursor's leftover group, in which what changes is the group that leaves", "Si(OH)₃–OC(O)CH₃ with each etchant"], "structures_ang": {"the separate cluster": ["C -2.534 -0.307 -0.201", "C -1.200 0.358 -0.082", "O -1.012 1.557 0.022", "O -0.172 -0.512 -0.095", "Si 1.450 -0.107 0.027", "O 1.809 0.582 -1.398", "O 2.284 -1.489 0.184", "O 1.727 0.811 1.341", "H -3.338 0.437 -0.191", "H -2.565 -0.892 -1.133", "H -2.659 -1.015 0.633", "H 2.705 0.912 -1.568", "H 2.269 -1.978 1.021", "H 1.236 1.642 1.439"], "the reactants' complex": ["C 2.446 0.790 -1.213", "C 1.498 1.806 -0.661", "O 0.992 2.717 -1.292", "O 1.223 1.627 0.646", "Si 0.070 2.498 1.537", "O 0.438 4.079 1.600", "O 0.216 1.977 3.056", "O -1.376 2.249 0.848", "O -1.411 -2.733 -3.199", "O 0.022 -2.055 0.089", "P -1.440 -1.501 0.171", "O -2.280 -2.488 -0.714", "O -2.009 -1.392 1.537", "O -1.455 -0.085 -0.527", "O -0.643 -0.077 -2.953", "O -0.370 -0.581 3.526", "O 1.684 -1.002 1.734", "H 3.353 0.750 -0.591", "H 2.701 1.026 -2.252", "H 1.968 -0.201 -1.159", "H 0.390 4.602 0.785", "H -0.039 1.041 3.285", "H -1.504 1.410 0.344", "H -2.084 -2.957 -3.863", "H 0.709 -1.629 0.728", "H -0.636 -0.900 4.401", "H -1.966 -2.619 -1.661", "H -0.713 -3.401 -3.304", "H 0.316 0.030 -3.047", "H -0.828 -1.015 -3.193", "H 1.749 -0.081 1.417", "H -1.047 -0.907 2.878", "H 1.111 -0.936 2.532", "H -1.086 -0.041 -1.487"], "held point 1": ["C 2.787 2.897 1.811", "C 2.236 1.538 1.504", "O 2.819 0.725 0.775", "O 1.082 1.280 2.075", "Si -0.020 -0.064 1.908", "O -1.076 0.748 0.953", "O -0.320 -0.159 3.516", "O 0.991 -1.176 1.228", "O -1.453 -1.741 1.772", "O -4.145 -1.504 -2.319", "P -2.748 -1.069 -1.721", "O -2.318 0.190 -2.536", "O -1.786 -2.250 -2.048", "O -2.922 -0.807 -0.259", "O -0.456 1.617 -1.599", "O 0.621 -2.069 -1.356", "O 1.936 0.307 -1.919", "H 2.832 3.038 2.902", "H 2.096 3.656 1.411", "H 3.781 3.025 1.367", "H -1.829 0.262 0.538", "H -0.987 -0.809 3.783", "H 2.586 0.507 -2.610", "H -1.008 -2.595 1.650", "H -2.064 -1.637 0.998", "H -4.150 -1.749 -3.261", "H -1.530 0.768 -2.159", "H 1.851 -0.758 0.986", "H 0.418 1.203 -1.803", "H -0.572 1.471 -0.633", "H 1.081 -1.285 -1.737", "H 0.658 -1.893 -0.388", "H -0.781 -2.145 -1.763", "H 2.387 0.476 -1.067"], "intermediate 1": ["C 3.382 2.152 1.588", "C 2.590 1.026 0.993", "O 2.847 0.556 -0.132", "O 1.616 0.586 1.733", "Si 0.333 -0.673 1.484", "O -0.802 0.514 1.249", "O 0.600 -1.285 2.996", "O 1.005 -1.308 0.104", "O -0.953 -2.064 1.334", "O -2.472 -2.366 -3.279", "P -1.843 -1.535 -2.071", "O -2.037 -0.088 -2.440", "O -0.310 -1.949 -2.115", "O -2.435 -1.969 -0.747", "O -0.870 1.693 -1.109", "O 1.459 1.874 -2.170", "O -3.409 -0.063 0.970", "H 4.212 2.438 0.932", "H 3.762 1.850 2.576", "H 2.712 3.012 1.744", "H -1.770 0.276 1.236", "H 1.268 -0.812 3.514", "H -3.844 0.688 0.538", "H -1.558 -2.081 0.508", "H -1.501 -2.239 2.117", "H -2.472 -3.330 -3.148", "H -1.366 0.962 -1.671", "H 1.767 -0.759 -0.213", "H 0.069 1.799 -1.512", "H -0.773 1.312 -0.179", "H 1.774 2.786 -2.274", "H 2.077 1.456 -1.532", "H 0.196 -1.738 -1.275", "H -3.251 -0.720 0.252"], "saddle 1": ["C 3.259 2.721 1.979", "C 2.438 1.661 1.302", "O 2.572 1.402 0.088", "O 1.584 1.050 2.061", "Si 0.231 -0.196 1.689", "O -0.874 1.068 1.595", "O 0.626 -0.953 3.110", "O 0.916 -0.646 0.237", "O -1.117 -1.352 1.487", "O -2.482 -2.287 -2.907", "P -1.845 -1.298 -1.870", "O -2.006 0.099 -2.407", "O -0.326 -1.736 -1.785", "O -2.481 -1.507 -0.487", "O -1.437 1.986 -0.863", "O 0.866 2.840 -1.598", "O -2.425 -4.824 -2.301", "H 4.043 3.099 1.312", "H 3.702 2.317 2.902", "H 2.591 3.547 2.270", "H -0.530 1.917 1.914", "H 1.402 -0.592 3.562", "H -2.867 -5.002 -1.455", "H -1.799 -1.425 0.493", "H -0.933 -2.251 1.799", "H -2.454 -3.267 -2.653", "H -1.693 1.198 -1.510", "H 1.613 -0.009 -0.065", "H -0.517 2.336 -1.166", "H -1.305 1.597 0.052", "H 1.040 2.617 -2.526", "H 1.536 2.342 -1.080", "H 0.181 -1.329 -1.010", "H -1.511 -5.124 -2.169"], "intermediate 2": ["C 3.035 2.867 1.884", "C 2.353 1.678 1.267", "O 2.617 1.315 0.097", "O 1.475 1.089 2.004", "Si 0.273 -0.347 1.720", "O -0.915 0.853 1.662", "O 0.851 -1.004 3.133", "O 0.982 -0.720 0.249", "O -0.940 -1.600 1.575", "O -2.514 -2.085 -2.908", "P -1.872 -1.231 -1.772", "O -2.142 0.216 -2.043", "O -0.344 -1.596 -1.768", "O -2.480 -1.733 -0.421", "O -1.197 2.098 -0.640", "O 1.040 2.658 -1.739", "O -2.329 -4.664 -2.714", "H 3.914 3.164 1.301", "H 3.315 2.649 2.925", "H 2.315 3.702 1.903", "H -1.815 0.506 1.760", "H 1.598 -0.530 3.526", "H -2.800 -4.998 -1.933", "H -1.857 -1.692 0.413", "H -0.649 -2.488 1.827", "H -2.438 -3.095 -2.812", "H -1.591 1.333 -1.216", "H 1.673 -0.064 -0.031", "H -0.290 2.356 -1.058", "H -1.033 1.702 0.274", "H 1.245 3.606 -1.749", "H 1.725 2.246 -1.166", "H 0.200 -1.257 -0.970", "H -1.406 -4.935 -2.580"], "saddle 2": ["C 3.748 2.526 1.312", "C 2.717 1.461 1.027", "O 2.707 0.924 -0.128", "O 1.887 1.153 1.930", "Si 0.177 -0.359 1.812", "O 0.910 -0.870 3.188", "O 0.803 -0.738 0.337", "O -0.699 1.060 1.794", "O -1.143 -1.424 1.839", "O -2.955 -1.857 -2.652", "P -2.217 -1.069 -1.531", "O -2.450 0.397 -1.711", "O -0.705 -1.481 -1.630", "O -2.772 -1.625 -0.170", "O -1.045 2.182 -0.583", "O 1.130 2.267 -1.890", "O -2.881 -4.435 -2.560", "H 3.759 2.807 2.372", "H 3.506 3.413 0.704", "H 4.743 2.176 0.999", "H 1.731 -0.401 3.405", "H 1.571 -0.155 0.026", "H -3.410 -4.779 -1.822", "H -2.158 -1.546 0.637", "H -0.984 -2.311 2.195", "H -2.916 -2.875 -2.596", "H -1.623 1.465 -1.052", "H -1.611 0.971 2.115", "H -0.149 2.246 -1.102", "H -0.856 1.827 0.338", "H 1.800 1.819 -1.318", "H 1.462 3.168 -2.029", "H -0.098 -1.184 -0.868", "H -1.980 -4.753 -2.388"], "the products' complex": ["C 2.815 1.917 1.516", "C 2.192 0.871 0.645", "O 1.659 1.324 -0.463", "O 2.147 -0.322 0.971", "Si -0.648 -0.487 3.128", "O 0.935 -0.764 3.381", "O -1.493 -1.720 2.483", "O -1.227 -0.181 4.622", "O 1.315 -2.699 -0.030", "O -2.323 -1.101 -2.247", "P -1.264 -0.694 -1.185", "O 0.031 -0.211 -1.767", "O -1.069 -1.958 -0.281", "O -1.986 0.385 -0.296", "O -2.619 0.462 -4.233", "O -0.856 0.769 2.068", "O -0.078 1.367 -4.030", "H 3.235 2.736 0.917", "H 2.013 2.334 2.150", "H 3.577 1.471 2.167", "H 1.527 -0.680 2.600", "H -1.428 -1.877 1.517", "H -2.184 -0.099 4.745", "H 1.735 -2.932 -0.873", "H 1.704 -1.829 0.233", "H -2.475 -0.454 -3.043", "H 1.092 0.635 -0.945", "H -0.087 -2.320 -0.230", "H -1.721 0.887 -4.274", "H -3.243 1.182 -4.052", "H -1.539 0.598 0.577", "H -0.324 1.575 2.167", "H 0.063 0.803 -3.234", "H 0.522 1.010 -4.704"]}, "run_times": ["search by a learned potential (OrbMol-v2) plus a model of solvation (34 atoms): 836 s on 32 vCPUs (Intel Xeon).", "convergence of saddles, with the descents to their ends, by B3LYP-D4 in C-PCM water, in PySCF, 4 runs (34 atoms): 1,073 to 2,330 s each on 16 vCPUs (AMD EPYC, Intel Xeon).", "relaxation of the lowest candidates by B3LYP-D4 in C-PCM water, in PySCF, 6 runs (34 atoms): 310 to 911 s each on 16 vCPUs (AMD EPYC, Intel Xeon).", "vibrations by B3LYP-D4 in C-PCM water, in PySCF, 9 runs (34 atoms): 1,271 to 1,746 s each on 32 vCPUs (AMD EPYC, Intel Xeon).", "def2-TZVPD single points in PySCF, in four functionals in SMD water, and in ωB97M-V also in C-PCM and a vacuum, 11 runs (34 atoms): 1,167 to 1,741 s each on 8 vCPUs (AMD EPYC, Intel Xeon).", "search by a learned potential (OrbMol-v2) plus a model of solvation, 5 runs (14 to 34 atoms): 91 to 1,197 s each on 16 vCPUs (AMD EPYC, Intel Xeon).", "relaxed scan of a bond by B3LYP-D4 in C-PCM water, in PySCF (34 atoms): 321 s on 16 vCPUs (Intel Xeon).", "relaxation of the lowest candidates by B3LYP-D4 in C-PCM water, in PySCF, 4 runs (3 to 14 atoms): 17 to 159 s each on 4 vCPUs (AMD EPYC).", "vibrations by B3LYP-D4 in C-PCM water, in PySCF, 3 runs (14 to 20 atoms): 160 to 352 s each on 16 vCPUs (AMD EPYC, Intel Xeon).", "relaxation of the lowest candidates by B3LYP-D4 in C-PCM water, in PySCF, 2 runs (20 atoms): 146 to 182 s each on 8 vCPUs (AMD EPYC).", "def2-TZVPD single points in PySCF, in four functionals in SMD water, and in ωB97M-V also in C-PCM and a vacuum, 6 runs (3 to 20 atoms): 18 to 464 s each on 4 vCPUs (AMD EPYC, Intel Xeon).", "search by a learned potential (OrbMol-v2) plus a model of solvation, 3 runs (3 to 9 atoms): 10 to 208 s each on 4 vCPUs (AMD EPYC).", "vibrations by B3LYP-D4 in C-PCM water, in PySCF, 3 runs (3 to 9 atoms): 7 to 62 s each on 4 vCPUs (AMD EPYC)."]}